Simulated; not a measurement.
{"formula": "Fe3Sn2", "space_group": "R-3m", "property": "the elastic constants, and the bulk, shear and Young's moduli, in HSE06", "method": {"name": "small strains in HSE06, starting from the crystal as relaxed in HSE06", "program": "dft", "run_in": "HSE06", "as_run": ["There are no elastic constants in HSE06. A strained cell's energy doesn't fit a stress that is linear in the strain, as happens near an instability. That was in r²SCAN at HSE06's lattice, where the cells are first relaxed, so none was run in HSE06."], "in_general": "The crystal is relaxed in HSE06, with D3 dispersion if its ground state is in HSE06+D3 or has layers, chains or molecules, and strained slightly along each independent direction, in its magnetic order. Each cell's atoms are relaxed on a coarse k-mesh, and r²SCAN's change of stress on a fine one corrects for that, except in magnetic, correlated or nearly gapless insulators. The moduli are Hill's means at 0 K. The DFT code relaxes the crystal and each strained cell's atoms, and gives the stresses. Our own scripts combine them and fit the constants."}, "values": {"bulk_modulus_in_HSE06_in_GPa": null, "shear_modulus_in_HSE06_in_GPa": null, "Young's_modulus_in_HSE06_in_GPa": null}, "structure": {"cell": {"a": 5.4, "c": 20.631}, "sites": [["Fe", "18h", 0.1609, 0.8391, 0.4449], ["Sn", "6c", 0, 0, 0.104], ["Sn", "6c", 0, 0, 0.3309]], "relaxed_in": "HSE06", "starting_structure": "a calculated one from the Materials Project"}, "notes_on_the_results": {"notes": ["There are no elastic constants in HSE06. A strained cell's energy doesn't fit a stress that is linear in the strain, as happens near an instability. That was in r²SCAN at HSE06's lattice, where the cells are first relaxed, so none was run in HSE06."]}, "run_times": {"this_calculation": ["r²SCAN relaxation in a fixed cell for the elastic constants, 5 runs (10 atoms, 11×11×11 k-mesh, spin-polarised): from 3.8 min (6 steps) to 19 min (7 steps) on 16 vCPUs, summing to 70 min."]}}